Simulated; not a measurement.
{"formula": "La4As3P", "space_group": "Cmmm", "property": "band gap", "method": {"name": "HSE06, without phonons or spin–orbit coupling", "program": "dft", "known_error": "In our tests HSE06 closed several narrow gaps, of up to 0.3 eV, and an optical one of 0.75 eV. A zero can also be false where the real crystal has a lower symmetry."}, "caution": "The crystal's structure or ground state is in some doubt; see the notes after the results.", "structure": {"cell": {"a": 8.691, "b": 12.288, "c": 4.344}, "sites": [["La", "4g", 0.2466, 0, 0], ["La", "4j", 0, 0.2482, 0.5], ["As", "2c", 0.5, 0, 0.5], ["As", "4e", 0.25, 0.25, 0], ["P", "2d", 0, 0, 0.5]], "relaxed_in": "r²SCAN+rVV10", "starting_structure": "a calculated one from the Alexandria database"}, "values": {"band_gap_eV": 0.0}, "ground_state": {"method": "r²SCAN+rVV10", "program": "dft", "energy_above_hull_meV_per_atom": 3, "band_gap_eV": 0.0, "magnetic_order": "none"}, "notes_on_the_results": {"notes": ["The bands touch, cross or nearly do, so any gap is under 0.05 eV.", "The band edges aren't followed once the gap has closed, so how far the bands overlap or have crossed is unknown.", "The remaining notes are on the crystal's structure and ground state.", "The ground state's bands, in r²SCAN+rVV10, touch or overlap only slightly, and that functional can close a real gap."]}, "run_times": {"this_property": ["HSE06 single point with band energies (8 atoms, 54 k-points, bands at 3 k-points): 20 s on 16 vCPUs (AMD EPYC)."]}}